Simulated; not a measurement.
{"formula": "CsMn2InBr6", "space_group": "C2/c", "property": "relaxed structure and formation energy", "method": {"name": "r²SCAN+U+rVV10 (U = 1.7 eV on Mn)", "program": "dft", "known_error": "On oxides and halides with a U in our tests, it missed measured formation enthalpies by 0.03 eV per atom and volumes by 2% on average. Its competing phases and elements may have used any of our builds. Put on one zero, their energies agreed within 0.13 meV per atom in nine of ten, but about one magnetic run in fifty ended in another state."}, "notes": ["A learned potential took the relaxation's first steps, and DFT finished it. No distortion of lower symmetry was looked for, except any that an order of spins or orbitals brings, so the crystal may be unstable against one.", "The hull is built from a list of measured and predicted phases of these elements, in the same method. Most of those were relaxed by a learned potential and then loosely by DFT, which in a few left the potential's cell as it was.", "The energies of the metals with a U, and of O₂, F₂ and Cl₂, each have a shift that is fitted to measured formation enthalpies.", "A label such as Br1 counts that element's sites, in the structure's order.", "The formation energy is relative to bcc Cs, Mn's fitted energy, fcc In and solid Br₂.", "Our list of phases has no other structure of this formula, so none was compared.", "Its gap is called direct or indirect in the zone of the magnetic cell, which is twice as large as the crystal's primitive cell and folds its bands.", "In our tests on five chlorides and bromides, the gap in r²SCAN with a U was up to 1.5 eV too narrow.", "r²SCAN+U+rVV10 can choose the wrong magnetic order, or give one to a crystal that really has none."], "caution": "Some of these results are doubtful; see the notes after them.", "structure": {"cell": {"a": 14.986, "b": 12.715, "c": 7.627, "beta": 107.66}, "sites": [["Cs", "4e", 0, 0.2031, 0.25], ["Mn", "8f", 0.2199, 0.0841, 0.7539], ["In", "4e", 0, 0.6389, 0.25], ["Br", "8f", 0.1085, 0.4426, 0.158], ["Br", "8f", 0.1291, 0.0318, -0.0214], ["Br", "8f", 0.1901, 0.2722, 0.6827]], "relaxed_in": "r²SCAN+U+rVV10 (U = 1.7 eV on Mn)", "before_relaxation": {"source": "a calculated one from the Alexandria database", "space_group": "C2/c", "cell": {"a": 15.005, "b": 14.052, "c": 7.885, "beta": 104.12}, "sites": [["Cs", "4e", 0, 0.1867, 0.25], ["Mn", "8f", 0.2143, 0.0861, 0.7632], ["In", "4e", 0, 0.6029, 0.25], ["Br", "8f", 0.1165, 0.4166, 0.1633], ["Br", "8f", 0.1408, 0.0274, 0.0087], ["Br", "8f", 0.1532, 0.2456, 0.677]]}}, "values": {"formation_energy_eV_per_atom": -1.258, "energy_above_hull_meV_per_atom": 90, "band_gap_eV": 3.17, "gap_is_direct": true, "least_direct_gap_eV": 3.17, "density_g_per_cm3": 4.02, "volume_Å3_per_atom": 34.62, "magnetic_order": "antiferromagnetic", "kind_of_order_is_decided_in_this_method": true, "net_moment_μB_per_formula_unit": 0.0, "dimensions_of_bonding": 3, "is_polar": false, "nearest_neighbours_Å": {"Mn–Br": 2.46, "In–Br": 3.17, "Cs–Br": 3.62}, "neighbours": {"Cs": "10 Br (8 at 3.62 to 3.90 and 2 at 4.53 Å), 2 In at 4.31 Å and 2 Mn at 4.50 Å", "Mn": "4 Br at 2.46 to 2.59 Å [MnBr₄ tetrahedron, angles 98 to 120°]", "In": "6 Br (2 at 3.17, 2 at 3.21 and 2 at 3.25 Å)", "Br1": "1 Mn at 2.48 Å, 2 In at 3.17 and 3.21 Å and 1 Cs at 3.62 Å", "Br2": "2 Mn at 2.58 and 2.59 Å (116° apart) and 2 Cs at 3.70 and 3.90 Å", "Br3": "1 Mn at 2.46 Å, 1 In at 3.25 Å (Mn–Br–In 114°) and 2 Cs at 3.75 and 4.53 Å"}, "lowest_mixture_of_other_formulas": [{"formula": "CsMnBr3", "space_group": "P6_3/mmc", "share_of_atoms": 0.5, "formation_energy_eV_per_atom": -1.643, "structure_is_from": "the Materials Project"}, {"formula": "MnInBr3", "space_group": "Pnma", "share_of_atoms": 0.5, "formation_energy_eV_per_atom": -1.054, "structure_is_from": "the Materials Project"}], "energy_above_that_mixture_meV_per_atom": 90}, "notes_on_the_results": {"notes": ["The crystal's relaxation moved far from the starting structure.", "Through its 4 Br, Mn shares corners with 2 Mn (Mn–Br–Mn 116°) and 3 In. Through its 6 Br, In shares edges with 2 In, and corners with 6 Mn. That count leaves out Cs.", "Occupations of the d shells' natural orbitals, out of 1 for each spin, with U = 1.7 eV on Mn: Mn, majority 1.00 × 4, 0.99 and minority 0.09, 0.07 × 2, 0.03 × 2."]}, "run_times": {"relaxation_and_ground_state": ["The learned potential PET-OMat, first guess at the structure, which DFT may not use (20 atoms): 9 s on 4 vCPUs (AMD EPYC).", "r²SCAN+U+rVV10 single point, 18 runs (spin-polarised): from 5 s (20 atoms, 18 k-points, light settings) to 24 s (40 atoms, 20 k-points, light settings) on 16 vCPUs, summing to 3.8 min.", "r²SCAN+U+rVV10 relaxation, 5 runs (spin-polarised): from 15 s (20 atoms, 18 k-points, 2 steps) to 92 s (40 atoms, 40 k-points, 5 steps) on 16 vCPUs (Intel Xeon), summing to 3.5 min.", "r²SCAN+U+rVV10 single point with band energies, 2 runs (40 atoms, 40 k-points, spin-polarised): 2.9 min (bands at 39 k-points) and 3.1 min (bands at 57 k-points) on 16 vCPUs (Intel Xeon).", "Together these used 3.5 vCPU-hours."]}}